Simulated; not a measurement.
{"formula": "AgAsTeO6", "space_group": "P-31c", "property": "refractive index and optical absorption", "method": {"name": "r²SCAN by independent particles, moved to HSE06's gap, without excitons, local fields, phonons or spin–orbit coupling", "program": "dft", "known_error": "In our tests on 54 crystals with direct gaps over 1.2 eV, it missed the refractive index measured below the gap by 3% on average, while Abbe numbers were about a quarter too high, and absorption near the edge was often only half the measured."}, "notes": ["The onsets share the error of HSE06's gap. In our tests on 80 compounds of Cu or Ag, HSE06 missed the measured gap by 0.35 eV on average, and was usually too narrow.", "The remaining notes are on the crystal's structure and ground state.", "r²SCAN puts Cu's and Ag's filled d levels too high, so such a compound's gap is typically 0.8 to 1.5 eV too narrow, and can close."], "caution": "Some of these results are doubtful; see the notes after them.", "structure": {"cell": {"a": 5.023, "c": 10.606}, "sites": [["Ag", "2b", 0, 0, 0], ["As", "2c", "1/3", "2/3", 0.25], ["Te", "2d", "2/3", "1/3", 0.25], ["O", "12i", 0.0135, 0.3848, 0.1504]], "relaxed_in": "r²SCAN", "starting_structure": "a calculated one from the Alexandria database"}, "values": {"refractive_index_at_long_wavelengths": 1.95, "electronic_permittivity": 3.8, "refractive_index_at_589_nm": 2.01, "refractive_index_at_589_nm_by_polarisation": {"across c": 2.04, "along c": 1.97}, "birefringence_at_long_wavelengths": 0.059, "birefringence_at_589_nm": 0.066, "abbe_number": null, "onset_of_direct_absorption_at_1_per_μm_eV": 2.77, "onset_above_band_gap_eV": 0.66, "onset_of_direct_absorption_at_10_per_μm_eV": 4.18, "direct_absorption_at_589_nm_per_μm": 0, "efficiency_of_an_ideal_solar_cell_0.5_μm_thick_by_direct_absorption_percent": 5.6}, "ground_state": {"method": "r²SCAN", "program": "dft", "energy_above_hull_meV_per_atom": 0, "magnetic_order": "none"}, "notes_on_the_results": {"notes": ["Every transition is moved up by 1.24 eV, which makes the least direct gap 2.11 eV, as in HSE06. That is also its band gap.", "The transition across r²SCAN's least direct gap, at Γ, is forbidden or nearly so: its Kane energy 2|p|²/m is under 0.01 eV. The first transition at that point whose mean Kane energy is 1 eV or more lies 2.64 eV higher.", "Direct absorption that is under 1 per μm, but can still matter in a thick piece, begins at the least direct gap of 2.11 eV.", "Some polarisation reaches 1 per μm at 2.76 eV, and at 2.86 eV all of them do, a spread of 0.10 eV. By axis, it is first reached at 2.76 eV across c and 2.86 eV along c.", "Up to 9 eV, the mean ε₂, smoothed, has peaks of 1.2 at 4.3 eV, 1.7 at 5.6 eV, 2.1 at 6.4 eV and 1.9 at 7.2 eV.", "The mean index rises by 0.0732 from 656 to 486 nm, for an Abbe number of 13.9, which doesn't count, since the crystal absorbs at or near those wavelengths.", "Sunlight (AM1.5G) offers 12.3 mA/cm² above the band gap of 2.11 eV, of which a film 500 nm thick on a mirror, with no reflection at its front, absorbs 3.4. With only the radiative loss of a perfect absorber with that gap, a film's efficiency would be 5.6%. That is as uncertain as the absorption near the edge.", "The shift exceeds the gap that it corrects, so the strength of the absorption near the edge is uncertain. If p, d or f levels of Te form a band edge, spin–orbit coupling mixes them, which can brighten a weak or forbidden transition, though not one that parity forbids, and can shrink the spread between polarisations."]}, "run_times": {"this_property": ["HSE06 single point with band energies (18 atoms, 75 k-points, bands at 6 k-points): 25 s on 16 vCPUs (AMD EPYC).", "r²SCAN single point with independent-particle optics, 2 runs (18 atoms, 196 k-points): 18 s (1 k-point for the optics, 24 empty bands) and 7.2 min (52 empty bands) on 4 vCPUs (AMD EPYC).", "Together these used 37 vCPU-minutes."]}}